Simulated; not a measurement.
{"step": "NH* + O* → OH* + N*", "face": "Mo₃Si(110)", "about": "Part of a network of reactions for the thermal atomic layer deposition of Mo3Si on itself. The slab was cut from the crystal at rev-vdW-DF2's lattice (a = 4.891 Å), and is 6.7 Å thick, with its lowest 44% of atoms held and Si outermost. In rev-vdW-DF2 it had the lowest surface energy of 15 endings of 5 low-index faces that aren't polar, each in its smallest cell, at chemical potentials midway between those of the film's equilibria with its two neighbouring solids. In rev-vdW-DF2's tests of this slab with Cl, CO and an adatom, a finer k-mesh than the energies' moved an energy of adsorption by up to 0.008 eV (0.5%), a wider cell (where the site was the same) by 0.005 eV (0.3%), and more held layers by 0.05 eV (3.1%), where the percentages are of those energies' mean size.", "method": "Plane-wave PAW DFT in our DFT code. rev-vdW-DF2 made the structures and vibrations, from starts that learned potentials proposed, and r²SCAN+rVV10, optB88-vdW and RPBE are single points on those structures. optB88-vdW is close kin to rev-vdW-DF2, so their agreement shows little, and RPBE has no dispersion, so it binds large fragments too weakly. A star marks what is adsorbed. Each fragment is alone in its cell on a clean face, where a film that grows is crowded and rough. Energies are electronic, with no zero-point energy unless they say so. The slab is Mo48Si24, with its lowest 32 atoms held, in a cell of 1.35 nm² by 22.5 Å, with a dipole correction. Its k-mesh is 2×2 shifted for structures and 3×3 shifted for energies, which are extrapolated from a Gaussian smearing of 0.2 eV. Each energy had a search for lower electronic states. rev-vdW-DF2's also tested for a magnet, and the other methods have spin only where it found one. Wavenumbers are with the slab held still, so by the reduced mass the stretch of a bond to one of its atoms is too low, by up to about half where that atom is much the lighter. Reactants and products are each at their lowest found, and apart, from runs that aren't among those timed here. Atoms count as bonded within 1.22 times the sum of their covalent radii plus 0.1 Å, and hollows of different stacking aren't told apart.", "search": "The learned potential PET-MAD began 18 scans and 40 guesses with the bonds half made, and refined the lowest, which it also tried at 24 other places. Another learned potential climbed from 32 copies of the lowest tops. DFT tried 2 of the lowest paths, and a lower one may exist. Moves between sites and conformers are taken to be faster than the step. One calculator jumped between all these structures, which is the likely cause of any warning on its trajectory's energy.", "known_errors": ["Against 15 barriers of small molecules on Ru, Rh, Ir and NiAl, derived from measurements (three are those of functionals that match molecular beams, one of them RPBE), the mean absolute error was 0.41 eV (46% of the mean size) in rev-vdW-DF2, 0.50 (55%) in r²SCAN+rVV10, 0.35 (39%) in optB88-vdW and 0.16 (18%) in RPBE. On average rev-vdW-DF2 put the 7 from the gas 0.56 eV (77%) too low, the 5 splittings on the surface 0.29 eV (31%) too low and the 3 recombinations 0.28 eV (22%) too high. In rev-vdW-DF2, 29 differences between them of over 0.2 eV (0.87 on average) were 58% off, and 86% had the right sign. So rev-vdW-DF2 missed our pass mark (0.2 eV and 25%, with differences under 50% off and 85% right in sign). RPBE met it. Trends between faces are barely tested. No measured case had a halogen, a precursor or a large ligand, or was on Mo or a silicide.", "A random 162 steps were searched again on PET-MAD alone, about three times as hard and from another seed. In rev-vdW-DF2 its top was over 0.1 eV lower (about 14% of a typical barrier) in 24, and that much higher in 11. Only 10 of the lower ones were converged saddles that lead to the products, and those were at most 0.5 eV lower.", "As a test of the program alone, VASP made r²SCAN+rVV10 single points on the same structures for 1099 steps of smaller fragments without spin. Its barriers differed from our DFT code's by a mean 0.004 eV (0.6% of their mean size), and by at most 0.03."], "outcome": "The top is a saddle that was converged on DFT's forces, with a negative curvature along its mode. DFT relaxations from its two sides gave the structures before and after it. Those could stop at 0.05 eV/Å, so either may be a shelf and no true minimum.", "top_above_the_reactants_eV": {"rev-vdW-DF2": 0.72, "r²SCAN+rVV10": 0.7, "optB88-vdW": 0.76, "RPBE": 0.74, "range": "0.06 eV, 8% of their mean size (0.06 eV without RPBE)"}, "reaction_energy_eV": {"rev-vdW-DF2": 0.72, "r²SCAN+rVV10": 0.73, "optB88-vdW": 0.72, "RPBE": 0.46, "range": "0.27 eV, 41% of their mean size (0.01 eV without RPBE)", "signs": "agree"}, "rates": {"about": "By transition-state theory, at kT/h over the highest in free energy of the top and the two sides, with no tunnelling, diffusion or count of equivalent paths. Where two fragments meet, a constant is per site, and is to be multiplied by both coverages. The adsorbate's atoms vibrate harmonically on a rigid slab, with imaginary modes and those under 50 cm⁻¹ raised to that, which understates the entropy of what is loosely bound.", "°C": [200, 300, 400], "forward": {"rev-vdW-DF2_zero_point_change_to_the_top_eV": -0.12, "rev-vdW-DF2_prefactor_over_the_top_at_300_°C_per_s": "8.1e+12", "log10_rate_constant_per_s": {"rev-vdW-DF2": [6.5, 7.6, 8.4], "r²SCAN+rVV10": [6.4, 7.9, 8.6], "optB88-vdW": [6.1, 7.3, 8.2], "RPBE": [6.3, 7.5, 8.3], "range": [0.4, 0.6, 0.4], "range_without_RPBE": [0.4, 0.6, 0.4]}}, "backward": {"rev-vdW-DF2_zero_point_change_to_the_top_eV": -0.09, "rev-vdW-DF2_prefactor_over_the_top_at_300_°C_per_s": "8.4e+11", "log10_rate_constant_per_s": {"rev-vdW-DF2": [12.9, 12.7, 12.6], "r²SCAN+rVV10": [13.0, 13.0, 12.9], "optB88-vdW": [12.5, 12.4, 12.3], "RPBE": [9.9, 10.2, 10.5], "range": [3.1, 2.8, 2.4], "range_without_RPBE": [0.5, 0.6, 0.6]}}}, "in_rev-vdW-DF2": {"apart": {"NH*": "N to 2 Mo and 1 Si", "O*": "O to 2 Mo and 1 Si", "N*": "N to 2 Mo and 1 Si", "OH*": "O to 1 Si"}, "along_the_path": {"before": {"eV_against_the_top_on_the_structures_mesh": -0.63, "parting_N1–H2_Å": 1.02, "forming_H2–O3_Å": 2.38, "bonded": "N to 2 Mo and 1 Si; O to 1 Mo and 1 Si"}, "top": {"eV_against_the_top_on_the_structures_mesh": 0.0, "parting_N1–H2_Å": 1.37, "forming_H2–O3_Å": 1.18, "bonded": "N to 2 Mo and 1 Si; O to 1 Mo and 1 Si"}, "after": {"eV_against_the_top_on_the_structures_mesh": -0.09, "parting_N1–H2_Å": 1.86, "forming_H2–O3_Å": 1.01, "bonded": "N to 2 Mo and 1 Si; O to 1 Mo and 1 Si"}}, "at_the_top": {"bonds_to_the_slab_Å": {"N1–Si(s)": [1.74], "N1–Mo(s)": [2.1, 2.21], "O3–Si(s)": [1.69], "O3–Mo(s)": [2.32]}, "own_bonds_Å": {"H2–O3": 1.18}, "bader_charge_e": -2.48, "bader_charges_e": {"N1": -1.66, "H2": 0.56, "O3": -1.38}, "work_function_eV": {"clean": 4.7, "with_it": 4.88}, "d_band_centre_of_the_bonded_atoms_when_clean_eV": -0.32, "largest_move_of_a_slab_atom_Å": 0.18, "wavenumbers_cm-1": "1061i 213 267 368 520 633 754 1219 1387", "structure_Å": "N1 0.00 0.00 0.44; H2 -0.75 -1.00 1.00; O3 -1.40 -1.98 1.11; Mo(s) -0.59 -0.69 -1.57; Mo(s) 1.79 0.50 -0.54; Si(s) -0.66 1.57 0.08; Mo(s) -3.04 -2.01 -0.54; Si(s) -0.63 -3.08 0.09"}}, "notes": ["In r²SCAN+rVV10 the top lies below the reactants or the products, so the barrier is only the rise to the higher of those."], "run_times": ["a search for a fragment's poses with the learned potential PET-MAD (74 atoms): 86 s on 16 vCPUs (AMD EPYC).", "a search for a step's saddles with the learned potential PET-MAD (75 atoms): 388 s on 16 vCPUs (AMD EPYC).", "rev-vdW-DF2 search for a saddle and its ends in our DFT code, with the learned potential PET-MAD choosing the steps (75 atoms): 412 s on 16 vCPUs (AMD EPYC).", "rev-vdW-DF2 relaxation of a slab in our DFT code (72 atoms): 31 s on 16 vCPUs (AMD EPYC).", "rev-vdW-DF2 single point on a slab in our DFT code, with a search for lower electronic states, 3 runs (72 to 75 atoms): 19 to 302 s each on 16 vCPUs (AMD EPYC).", "r²SCAN+rVV10 single point on a slab in our DFT code, with a search for lower electronic states, 2 runs (72 to 75 atoms): 95 to 568 s each on 16 vCPUs (AMD EPYC, Intel Xeon).", "optB88-vdW single point on a slab in our DFT code, with a search for lower electronic states, 2 runs (72 to 75 atoms): 30 to 63 s each on 16 vCPUs (AMD EPYC, Intel Xeon).", "RPBE single point on a slab in our DFT code, with a search for lower electronic states, 2 runs (72 to 75 atoms): 36 to 39 s each on 16 vCPUs (AMD EPYC).", "searches for saddles and their ends with a learned potential, and not DFT (75 atoms): 5 s on one shared H100.", "rev-vdW-DF2 force constants of an adsorbate by finite differences in our DFT code (75 atoms): 507 s on 16 vCPUs (Intel Xeon)."]}